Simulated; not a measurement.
{"formula": "C10H8N2O4S", "space_group": "P-1", "property": "spin–orbit splittings at the band edges", "method": {"name": "r²SCAN with spin–orbit coupling", "program": "dft", "known_error": "In our tests on 11 semiconductors with no atom heavier than tellurium, r²SCAN's split-off energies were typically 5% under the measured ones (in Carrier and Wei, arXiv:cond-mat/0403409), while its gaps are usually too narrow, and its spin splittings have had only one test against measurement (Sakano et al., arXiv:1205.3005)."}, "notes": ["The bands, and so the gap, were made self-consistent with spin–orbit coupling, with no atom moved.", "The crystal has an inversion, which with time reversal keeps every level twofold, so no band's spins are split.", "Coordinates of k are in the reciprocal axes of the conventional cell.", "The remaining notes are on the crystal's structure and ground state.", "In a crystal of molecules, the gap in r²SCAN+rVV10 was typically 35 to 45% narrower than by G₀W₀ in our tests."], "structure": {"cell": {"a": 6.981, "b": 8.152, "c": 9.946, "alpha": 111.55, "beta": 89.87, "gamma": 109.46}, "sites": [["C", "2i", 0.0195, 0.2485, 0.0685], ["C", "2i", 0.0521, 0.2875, 0.8034], ["C", "2i", 0.1073, 0.8666, 0.1883], ["C", "2i", 0.1228, 0.8835, 0.0562], ["C", "2i", 0.1743, 0.4008, 0.062], ["C", "2i", 0.1949, 0.4251, 0.9284], ["C", "2i", 0.2192, 0.4531, 0.6603], ["C", "2i", 0.2279, 0.4525, 0.5171], ["C", "2i", 0.3468, 0.5792, 0.9135], ["C", "2i", 0.3599, 0.5943, 0.7797], ["H", "2i", -0.0025, 0.7711, 0.8296], ["H", "2i", 0.0294, 0.7949, 0.419], ["H", "2i", 0.2146, 0.9679, 0.2848], ["H", "2i", 0.2458, 0.9988, 0.045], ["H", "2i", 0.2805, 0.505, 0.1582], ["H", "2i", 0.4533, 0.6883, 1.0085], ["H", "2i", 0.4738, 0.7106, 0.7634], ["H", "2i", 0.4855, 0.8148, 0.4312], ["O", "2i", 0.1533, 0.9444, 0.5803], ["O", "2i", 0.3339, 0.0345, 0.8209], ["O", "2i", 0.4597, 0.8721, 0.6016], ["O", "2i", 0.4857, 0.201, 0.6711], ["N", "2i", 0.0713, 0.3083, 0.6744], ["N", "2i", 0.2374, 0.4513, 0.4009], ["S", "2i", 0.349, 0.0007, 0.6691]], "relaxed_in": "r²SCAN+rVV10", "starting_structure": "a measured one from the Crystallography Open Database"}, "values": {"r²SCAN_gap_without_the_coupling_eV": 2.23, "r²SCAN_gap_with_the_coupling_eV": 2.23, "valence_top_at": "Γ", "conduction_bottom_at": "zone-boundary point k = (0.5, 0, 0)", "valence_spin_splitting_meV": 0, "valence_spin_splitting_coefficient_α_eV_Å": 0, "conduction_spin_splitting_meV": 0, "conduction_spin_splitting_coefficient_α_eV_Å": 0}, "ground_state": {"method": "r²SCAN+rVV10", "program": "dft", "energy_above_hull_meV_per_atom": 248, "magnetic_order": "none"}, "notes_on_the_results": {"notes": ["Without the coupling, neither edge is a threefold level that lies clear of the other bands, so no split-off energy is given."]}, "run_times": {"this_property": ["r²SCAN single point, 2 runs (50 atoms): 7 s (24 k-points) and 17 s (90 k-points) on 16 vCPUs (AMD EPYC).", "r²SCAN single point with band energies, 3 runs (50 atoms, 24 k-points): from 7 s (bands at 15 k-points) to 50 s (bands at 107 k-points) on 16 vCPUs, summing to 65 s.", "r²SCAN+SOC single point with band energies (50 atoms, 24 k-points, with a search for the band edges over many further k-points): 83 s on 16 vCPUs (Intel Xeon).", "Together these used 46 vCPU-minutes."]}}